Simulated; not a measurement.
{"formula": "Pd7Pt5", "space_group": "Cm", "property": "magnetic ground state among collinear orders", "method": {"name": "r²SCAN", "program": "dft", "known_error": "On metals with no moment on V to Ni or in an f shell in our tests, it told rightly whether a magnet has a net moment or is an antiferromagnet in 4 of 7, gave moments to 7 of 18 that have no magnetic order, and made weak magnets' moments several times too large. Its competing phases and elements may have used any of our builds. Put on one zero, their energies agreed within 0.13 meV per atom in nine of ten, but about one magnetic run in fifty ended in another state."}, "notes": ["The moments are spins alone, and a site's is that within a sphere whose radius is about 0.4 of its atom's shortest bond.", "A label such as Pd1 counts that element's sites, in the structure's order.", "The values with spin–orbit coupling rest on a further run, with no atom moved and the spins started along c. All the others leave it out."], "caution": "Some of these results are doubtful; see the notes after them.", "structure": {"cell": {"a": 11.791, "b": 3.915, "c": 8.766, "beta": 116.65}, "sites": [["Pd", "2a", 0, 0, 0], ["Pd", "2a", 0.0828, 0, 0.7505], ["Pd", "2a", 0.1663, 0, 0.5013], ["Pd", "2a", 0.2498, 0, 0.2514], ["Pd", "2a", 0.4166, 0, 0.75], ["Pd", "2a", 0.5, 0, 0.5003], ["Pd", "2a", 0.8321, 0, 0.5006], ["Pt", "2a", 0.3332, 0, 0.0002], ["Pt", "2a", 0.5829, 0, 0.2501], ["Pt", "2a", 0.6665, 0, 0.0011], ["Pt", "2a", 0.7495, 0, 0.7513], ["Pt", "2a", 0.9162, 0, 0.2502]], "relaxed_in": "r²SCAN", "starting_structure": "a calculated one from the Alexandria database"}, "values": {"magnetic_order": "ferromagnetic", "kind_of_order_is_decided_in_this_method": true, "net_moment_μB_per_formula_unit": 4.22, "magnetisation_T": 0.27, "site_moments_μB": {"Pd1": 0.33, "Pd2": 0.37, "Pd3": 0.33, "Pd4": 0.35, "Pd5": 0.38, "Pd6": 0.34, "Pd7": 0.38, "Pt1": 0.35, "Pt2": 0.4, "Pt3": 0.42, "Pt4": 0.39, "Pt5": 0.36}, "spin_polarisation_at_fermi_level_percent": -36, "with_spin_orbit": {"sizes_of_spin_moments_μB": {"Pd": 0.0, "Pt": 0.0}, "net_spin_moment_μB_per_formula_unit": 0.0}, "without_it_on_the_same_k_points": {"sizes_of_spin_moments_μB": {"Pd": 0.31, "Pt": 0.32}, "net_spin_moment_μB_per_formula_unit": 3.58}, "list_of_orders": [{"order": "parallel spins", "energy_meV_per_magnetic_atom": 0}, {"order": "no moments", "energy_meV_per_magnetic_atom": 4.0}]}, "ground_state": {"method": "r²SCAN", "program": "dft", "energy_above_hull_meV_per_atom": 15}, "notes_on_the_results": {"notes": ["By their coarse meshes of k-points, the list's energies can be several meV off.", "The polarisation is averaged over about 0.1 eV, and is negative since it favours the minority spin.", "DFT often gives a metal weak moments that the real one lacks, so this one's may not be real.", "This is the lowest state found from 13 collinear starts. The list's distances and energies, per Pd or Pt atom, are from rougher runs with fewer k-points, on the structure relaxed from parallel spins. With the two compared states relaxed and with the full k-points, the best other state lies 4.2 meV per Pd or Pt atom higher.", "Its states at the Fermi level have no value with spin–orbit coupling, since the ground state and the further runs with it and without it don't all have the same net moment, which may or may not be the coupling's doing.", "The moments vanish in a run with spin–orbit coupling, so the magnetic order that is given may exist only without it."]}}